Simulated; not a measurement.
{"formula": "Sr2Ga3Al5", "space_group": "Ibam", "property": "Bader charges", "method": {"name": "r²SCAN, with Bader's analysis of the density", "program": "our DFT code", "known_error": "In our tests on over 100 crystals, our DFT code's and VASP's mean charges of an element differed by 0.01 e in the median, and by about 0.3 e at most, in perchlorates, where our DFT code's match a calculation with all the electrons."}, "notes": ["Sites are numbered by element in the order of the structure's list, and are given only where an element's atoms differ by 0.05 e or more.", "A Bader charge is not an oxidation state: in a salt it's usually smaller, and in an alloy it also counts how the atoms share the space.", "Our own script averages the atoms' charges, and gives any maximum of the density on a bond between two like atoms of a non-metal or metalloid to those atoms.", "Electrons between the atoms, as in an electride, count as an atom's unless the density has a maximum there."], "values": {"mean_charges_e": {"Sr": 1.35, "Ga": -1.75, "Al": 0.51}, "charges_of_unlike_sites_e": {"Ga1": -1.22, "Ga2": -2.02, "Al1": 0.98, "Al2": 0.39, "Al3": 0.4}, "mean_basin_volumes_Å3": {"Sr": 19.4, "Ga": 30.0, "Al": 17.1}}, "structure": {"cell": {"a": 10.963, "b": 12.51, "c": 6.245}, "sites": [["Sr", "8j", 0.2422, 0.1251, 0], ["Ga", "4a", 0, 0, 0.25], ["Ga", "8j", 0.1387, 0.3804, 0], ["Al", "4b", 0.5, 0, 0.25], ["Al", "8g", 0, 0.2624, 0.25], ["Al", "8j", 0.128, 0.8718, 0]], "relaxed_in": "r²SCAN", "starting_structure": "a calculated one from the Alexandria database"}, "ground_state": {"method": "r²SCAN", "program": "our DFT code", "energy_above_hull_meV_per_atom": 12, "magnetic_order": "none"}, "run_times": {"this_property": ["Our DFT code, r²SCAN single point with Bader charges (20 atoms, 256 k-points): 25 s on 16 vCPUs (AMD EPYC)."]}}